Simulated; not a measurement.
{"formula": "SrMnGe3", "space_group": "P6_3/mmc", "property": "relaxed structure and formation energy", "method": {"name": "r²SCAN", "program": "dft", "known_error": "On magnetic metals in our tests, it missed measured formation enthalpies by 0.08 eV per atom and volumes by 2% on average. Its competing phases and elements may have used any of our builds. Put on one zero, their energies agreed within 0.13 meV per atom in nine of ten, but about one magnetic run in fifty ended in another state."}, "notes": ["A learned potential took the relaxation's first steps, and DFT finished it. No distortion of lower symmetry was looked for, except any that an order of spins or orbitals brings, so the crystal may be unstable against one.", "The hull is built from a list of measured and predicted phases of these elements, in the same method. Most of those were relaxed by a learned potential and then loosely by DFT, which in a few left the potential's cell as it was.", "In our tests the cohesive energies of 22 transition metals missed by 0.4 eV per atom on average, and a compound carries its elements' errors in proportion.", "The states at the Fermi level are averaged over about 0.1 eV.", "Our list of phases has no other structure of this formula, so none was compared.", "r²SCAN can give a metal moments that are too large, or that the real one lacks, and can choose the wrong order."], "structure": {"cell": {"a": 6.211, "c": 5.935}, "sites": [["Sr", "2c", "1/3", "2/3", 0.25], ["Mn", "2a", 0, 0, 0], ["Ge", "6h", 0.8055, 0.611, 0.25]], "relaxed_in": "r²SCAN", "before_relaxation": {"source": "a calculated one from the Alexandria database", "space_group": "P6_3/mmc", "cell": {"a": 6.229, "c": 5.854}, "sites": [["Sr", "2c", "1/3", "2/3", 0.25], ["Mn", "2a", 0, 0, 0], ["Ge", "6h", 0.8082, 0.6164, 0.25]]}}, "values": {"formation_energy_eV_per_atom": -0.34, "energy_above_hull_meV_per_atom": 93, "cohesive_energy_eV_per_atom": 3.67, "band_gap_eV": 0.0, "states_at_fermi_level_per_eV_per_atom": 0.28, "unenhanced_sommerfeld_coefficient_mJ_per_K2_per_mol_of_atoms": 0.67, "density_g_per_cm3": 6.04, "volume_Å3_per_atom": 19.83, "magnetic_order": "ferromagnetic", "kind_of_order_is_decided_in_this_method": true, "net_moment_μB_per_formula_unit": 2.63, "dimensions_of_bonding": 3, "is_polar": false, "nearest_neighbours_Å": {"Mn–Ge": 2.57, "Sr–Ge": 3.12}, "neighbours": {"Sr": "12 Ge (6 at 3.12 and 6 at 3.32 Å) [distorted anticuboctahedron]", "Mn": "6 Ge at 2.57 Å and 2 Mn at 2.97 Å", "Ge": "2 Mn at 2.57 Å, 2 Ge at 2.59 Å and 4 Sr (2 at 3.12 and 2 at 3.32 Å)"}, "shortest_distances_of_other_pairs_Å": {"Sr–Mn": 3.88}, "lowest_mixture_of_other_formulas": [{"formula": "SrMn2Ge2", "space_group": "I4/mmm", "share_of_atoms": 0.5, "formation_energy_eV_per_atom": -0.521, "structure_is_from": "the Materials Project"}, {"formula": "SrGe2", "space_group": "P-3m1", "share_of_atoms": 0.3, "formation_energy_eV_per_atom": -0.572, "structure_is_from": "the Materials Project"}, {"formula": "Ge", "share_of_atoms": 0.2}], "energy_above_that_mixture_meV_per_atom": 93}, "notes_on_the_results": {"notes": ["The formation energy is relative to fcc Sr (ferromagnetic in r²SCAN, unlike the real metal; the moments lower that metal by about 8 meV per Sr atom), antiferromagnetic δ-Mn (lower in r²SCAN than its usual form) and diamond Ge.", "Its electrons could fill whole bands, but these overlap the next by at least 1.17 eV."]}, "run_times": {"relaxation_and_ground_state": ["The learned potential PET-OMat, first guess at the structure, which DFT may not use (10 atoms): 8 s on 4 vCPUs (Intel Xeon).", "r²SCAN single point, 7 runs (spin-polarised): from 10 s (10 atoms, 4×4×4 k-mesh) to 19 s (10 atoms, 392 k-points, light settings) on 4 vCPUs (AMD EPYC), summing to 1.9 min.", "r²SCAN single point, 8 runs (spin-polarised): from 12 s (10 atoms, 576 k-points) to 76 s (40 atoms, 144 k-points) on 16 vCPUs (AMD EPYC), summing to 4.5 min.", "r²SCAN relaxation, 6 runs (spin-polarised): from 16 s (10 atoms, 252 k-points, 6 steps) to 53 s (40 atoms, 50 k-points, 4 steps) on 16 vCPUs (AMD EPYC), summing to 3.0 min.", "r²SCAN single point with band energies (10 atoms, 576 k-points, bands at 120 k-points, spin-polarised): 21 s on 16 vCPUs (AMD EPYC).", "Together these used 2.2 vCPU-hours."]}}